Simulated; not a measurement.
{"title": "Br* + H* → HBr(g), at the two atoms of one dimer (Ge–Br and Ge–H) on otherwise Cl-covered Si(001)-2×1", "sort": "recombinative desorption", "process": "epitaxy on Si from the vapour, or its doping, pretreatment or contamination", "equation": "Br* + H* → HBr(g)", "surface": "Cl-covered Si(001)-2×1: rows of dimers, eight to a cell. Each dangling bond bears Cl, except at the reacting site. The site is the two atoms of one dimer (Ge and Ge), of which the first bears Br and the second H. In the equation, * marks a group on the surface.", "series": [{"series": "recombinative desorption, as the reaction changes (crystal: Si; face: (001)-2×1; cover of the other sites: Cl; site: the two atoms of one dimer; site's atoms: Ge and Ge)", "what_changes": "the reaction", "here": "Br* + H* → HBr(g), at the two atoms of one dimer (Ge–Br and Ge–H)"}, {"series": "recombinative desorption, as the cover of the other sites changes (reaction: Br* + H* → HBr(g); crystal: Si; face: (001)-2×1; at the two atoms of one dimer (Ge–Br and Ge–H))", "what_changes": "the cover of the other sites", "here": "Cl"}, {"series": "recombinative desorption, as the site's atoms change (reaction: Br* + H* → HBr(g); crystal: Si; face: (001)-2×1; cover of the other sites: Cl; site: the two atoms of one dimer)", "what_changes": "the site's atoms", "here": "at the two atoms of one dimer (Ge–Br and Ge–H)"}, {"series": "recombinative desorption, as the face changes (reaction: Br* + H* → HBr(g); crystal: Si; cover of the other sites: Cl; site's atoms: Ge and Ge)", "what_changes": "the face", "here": "(001)-2×1, at the two atoms of one dimer (Ge–Br and Ge–H)"}], "method": {"slab": "The slab has 7 atomic layers, and was built at the bulk's r²SCAN+rVV10 lattice constants. Its lowest two layers are held, as is the underside's ending of H. The top's reconstruction and cover were chosen, and weren't tested against others. For this record DFT relaxed all but the 64 held atoms of the slab's 160 (Ge₂Si₁₁₀H₃₃BrCl₁₄), in a periodic cell of 15.37 by 15.37 Å at 90° (2.36 nm²) that is 25 Å high. Any DFT that went into making the slab beforehand, as for its lattice constants, was done in our DFT code, another plane-wave PAW code.", "dft": "Plane-wave PAW DFT in VASP 6.6.1, with a cutoff of 500 eV, the single k-point (0.25, 0.25), Gaussian smearing of 0.02 eV and a dipole correction. Each gas is one molecule in a box, at the same cutoff. The PAW datasets are VASP's Br_GW, Cl_h, Ge_d, H_GW and Si, whose projectors are applied in real space on slabs. Structures were converged on r²SCAN+rVV10's own forces, to 0.03 eV/Å unless a doubt says otherwise, by our optimiser, in which a learned potential only chooses the next point. Each energy is then a single point from a fresh start, with its total moment held at a whole number. Where a closed shell on a slab had orbitals that polarise easily, or a narrow gap, a start with opposed moments was tried too, and a triplet if that won, if the gap was narrow or, in r²SCAN+rVV10, if one atom had filled and empty levels close together. A molecule with a small gap was tried at other total moments. Other methods began from r²SCAN+rVV10's moments, and on a slab kept an open shell's total. The lowest state is given, and that search can miss a lower one. The values in HSE06-D3(BJ), rev-vdW-DF2 and RPBE are such single points on r²SCAN+rVV10's structures, and not those methods' own minima or saddles. RPBE has no dispersion term, so can put a state that dispersion binds, as it does a large adsorbed molecule, far too high. Short launches in RPBE start each run, seed its spins, and print the charges of r²SCAN+rVV10's orbitals, which they then hold still. Their energies and forces, of which VASP can warn, aren't used.", "search": "Paths were searched with the potential PET-MAD (PET-MAD-S 1.6, learned from r²SCAN without spin), with D3(BJ) added. From 3 choices of reacting atoms it relaxed 190 poses with the bonds half made, tried to climb from 4 of them to saddles, and drove the bonds from 20 other starts, and found 23 paths, repeats included. One of the lowest paths was then tried in DFT. Each saddle has a negative curvature in DFT, and was followed down on both sides. A lower path, or another reaction altogether, may exist.", "clusters": "A value “on a cluster” is the slab's in HSE06-D3(BJ), plus the named method's less HSE06-D3(BJ)'s on H13BrGe2Si7, which is cut from each structure around the reacting atoms, with H on its 12 cut bonds. A gas is its own cluster. Those runs are PySCF's, all-electron and scalar-relativistic (X2C), with density fitting and no counterpoise correction. The functionals are in x2c-TZVPPall with added diffuse functions, and the VV10 and rVV10 terms are evaluated on densities that were converged without them. Whatever the cluster leaves out, such as most of a molecule's binding by dispersion, stays the hybrid's. As a test of the cut, the change from r²SCAN+rVV10 to HSE06-D3(BJ) in the barrier differs by 0.00 eV between cluster and slab, or 0% of that value. In six other cases, ωB97M-V's values on a cluster lay a mean 0.07 eV (6%) from its values on the whole slab in our DFT code, mostly binding more, and 0.19 eV (25%) for one adsorption.", "zero_point_terms": "They are harmonic, from the vibrations of 8 atoms at and around the reacting bonds, with all the others held. Each is for r²SCAN+rVV10's own states, and needn't suit a method whose value is between others. DFT's are from central differences of 0.03 Å, which soften the turning of an X–H, so that a free H₂'s or HF's reads up to about 200i cm⁻¹. "}, "known_errors": ["This sort of step missed our check against measurements. Against 6 measured barriers to the desorption of H₂ from Si, Ge and diamond, and of HCl and HBr from Ge, with zero-point terms added and the lowest of our mechanisms for each, r²SCAN+rVV10 was off by 0.33 eV on average (15% of their mean size), and too high in 4. On the same structures the error was 0.34 eV (15%) in HSE06-D3(BJ), 0.43 eV (19%) in rev-vdW-DF2, 0.49 eV (21%) in RPBE. Of 8 differences over 0.3 eV between those cases, r²SCAN+rVV10 had the right sign in 8, and was off by 0.63 eV (39%) on average. Most of the references rest on desorption peaks with an assumed prefactor, and are uncertain by about 15%. The largest misses, on diamond, are each for one mechanism. These checks, and any counts of repeated searches, are from calculations in our DFT code, another code. On our DFT code's structures for 81 cases, VASP's barriers and energies differed from that code's by a mean 0.016 eV in r²SCAN+rVV10 (1.4% of their mean size), by 0.009 eV or less in HSE06-D3(BJ) and RPBE (under 1%), and by 0.031 eV in rev-vdW-DF2 (3%). In the 38 quickest of 64 cases that were repeated whole, r²SCAN+rVV10's values differed by a median 0.013 eV (1%). But three of those searches ended with another path or site, and had values up to fourfold, or 1.5 eV, apart.", "In 94 random steps of this kind, a second search with two to four times the tries found a path more than 0.1 eV lower, or one with no barrier, in 6, where barriers averaged 1.0 eV. Six slower ones hadn't ended, and neither search can find a mechanism that wasn't among its routes.", "In our DFT code, a finer k-mesh moved barriers and reaction energies by under 0.01 eV on average (under 1%), and by 0.17 eV at most.", "Energies are electronic ones, extrapolated to no smearing, with no zero-point, thermal or entropy terms and no spin–orbit coupling. They hold for this slab and coverage, and the slab's size wasn't varied for this case."], "reacting_bonds": {"site_and_mechanism": "the two groups join and leave", "bonds_to_form": ["Br160–H159"], "bonds_to_break": ["Ge12–H159"], "pairs_that_the_search_drew_together": ["Ge12–Br160"], "bonds_free_to_break_or_stay": ["Ge11–Br160"]}, "outcome": "One saddle was found on the path. The path's largest rise is from the surface before the step to the products apart.", "values": [{"quantity": "barrier", "definition": "The energy of the saddle less that of the surface before the step.", "eV": {"r²SCAN+rVV10": 1.76, "HSE06-D3(BJ)": 1.73, "rev-vdW-DF2": 1.48, "RPBE": 1.47, "ωB97M-V on a cluster": 1.86}, "agreement": "The slab's 3 methods with dispersion span 0.28 eV, or 16% of r²SCAN+rVV10's value.", "zero_point_term_to_add_eV": {"r²SCAN+rVV10": -0.05}}, {"quantity": "reverse barrier", "definition": "The energy of the saddle less that of the path's end.", "eV": {"r²SCAN+rVV10": 0.14, "HSE06-D3(BJ)": 0.15, "rev-vdW-DF2": 0.18, "RPBE": 0.12, "ωB97M-V on a cluster": 0.23}, "agreement": "The slab's 3 methods with dispersion span 0.04 eV, or 29% of r²SCAN+rVV10's value.", "zero_point_term_to_add_eV": {"r²SCAN+rVV10": -0.02}}, {"quantity": "largest rise", "definition": "Each method's own largest rise from one state to a later one, between the reactants and the products, among the states that it calculated. In r²SCAN+rVV10 it's from the surface before the step to the products apart.", "eV": {"r²SCAN+rVV10": 2.28, "HSE06-D3(BJ)": 2.32, "rev-vdW-DF2": 1.98, "RPBE": 1.48, "ωB97M-V on a cluster": 2.34}, "agreement": "The slab's 3 methods with dispersion span 0.34 eV, or 15% of r²SCAN+rVV10's value.", "zero_point_term_to_add_eV": {"r²SCAN+rVV10": -0.07}}, {"quantity": "reaction energy", "definition": "The energy of the products apart less that of the surface before the step. It's negative where the step releases energy. The surface after is the lowest of 3 relaxed forms.", "eV": {"r²SCAN+rVV10": 2.28, "HSE06-D3(BJ)": 2.32, "rev-vdW-DF2": 1.98, "RPBE": 1.48, "ωB97M-V on a cluster": 2.34}, "agreement": "The slab's 3 methods with dispersion agree on the sign, and span 0.34 eV, or 15% of r²SCAN+rVV10's value. RPBE, without dispersion, has the same sign as r²SCAN+rVV10.", "zero_point_term_to_add_eV": {"r²SCAN+rVV10": -0.07}}, {"quantity": "reaction energy before anything leaves", "definition": "The energy of the path's end less that of the surface before the step.", "eV": {"r²SCAN+rVV10": 1.62, "HSE06-D3(BJ)": 1.59, "rev-vdW-DF2": 1.3, "RPBE": 1.35, "ωB97M-V on a cluster": 1.63}, "agreement": "The slab's 3 methods with dispersion agree on the sign, and span 0.32 eV, or 20% of r²SCAN+rVV10's value. RPBE, without dispersion, has the same sign as r²SCAN+rVV10.", "zero_point_term_to_add_eV": {"r²SCAN+rVV10": -0.03}}, {"quantity": "desorption energy of what leaves", "definition": "The energy of the products apart less that of the path's end. It includes the surface's relaxation afterwards, and no barrier to it was searched for.", "eV": {"r²SCAN+rVV10": 0.67, "HSE06-D3(BJ)": 0.73, "rev-vdW-DF2": 0.68, "RPBE": 0.13, "ωB97M-V on a cluster": 0.71}, "agreement": "The slab's 3 methods with dispersion agree on the sign, and span 0.06 eV, or 9% of r²SCAN+rVV10's value. RPBE, without dispersion, has the same sign as r²SCAN+rVV10.", "zero_point_term_to_add_eV": {"r²SCAN+rVV10": -0.04}}], "rate_constants": {"about": "log₁₀ of rates in s⁻¹ over one saddle at one site, by harmonic transition-state theory. Each takes its method's energies, and r²SCAN+rVV10's quantum vibrations of the atoms that the zero-point terms cover, with those under 50 cm⁻¹ raised to that. The spread is that of the methods with dispersion. It isn't the whole error, since tunnelling, other paths, anharmonic motion and the other atoms' entropy are left out. None is given where a barrier is too low for the theory, or from a molecule that the method binds by under 3kT. They haven't been checked against measurements, and aren't rates of growth or etching.", "tables": [{"of": "From the surface before the step over the saddle. The products lie above this saddle, so the whole step can be far slower.", "rates": [{"celsius": 400, "log10_per_second": {"r²SCAN+rVV10": 0.3, "HSE06-D3(BJ)": 0.5, "rev-vdW-DF2": 2.4, "RPBE": 2.4, "ωB97M-V on a cluster": -0.4}, "spread_in_decades": 2.8}, {"celsius": 600, "log10_per_second": {"r²SCAN+rVV10": 3.3, "HSE06-D3(BJ)": 3.4, "rev-vdW-DF2": 4.9, "RPBE": 4.9, "ωB97M-V on a cluster": 2.7}, "spread_in_decades": 2.2}, {"celsius": 800, "log10_per_second": {"r²SCAN+rVV10": 5.2, "HSE06-D3(BJ)": 5.3, "rev-vdW-DF2": 6.5, "RPBE": 6.5, "ωB97M-V on a cluster": 4.7}, "spread_in_decades": 1.8}, {"celsius": 1000, "log10_per_second": {"r²SCAN+rVV10": 6.5, "HSE06-D3(BJ)": 6.6, "rev-vdW-DF2": 7.6, "RPBE": 7.6, "ωB97M-V on a cluster": 6.1}, "spread_in_decades": 1.5}]}, {"of": "Backwards from the path's end over the saddle. The molecule can desorb instead, so this doesn't rank gases by how readily they react.", "rates": [{"celsius": 400, "log10_per_second": {"r²SCAN+rVV10": 11.7, "HSE06-D3(BJ)": 11.6, "rev-vdW-DF2": 11.4, "RPBE": null, "ωB97M-V on a cluster": 11.0}, "spread_in_decades": 0.7}, {"celsius": 600, "log10_per_second": {"r²SCAN+rVV10": 11.9, "HSE06-D3(BJ)": 11.8, "rev-vdW-DF2": 11.6, "RPBE": null, "ωB97M-V on a cluster": 11.4}, "spread_in_decades": 0.5}, {"celsius": 800, "log10_per_second": {"r²SCAN+rVV10": 12.0, "HSE06-D3(BJ)": 12.0, "rev-vdW-DF2": 11.8, "RPBE": null, "ωB97M-V on a cluster": 11.6}, "spread_in_decades": 0.4}, {"celsius": 1000, "log10_per_second": {"r²SCAN+rVV10": 12.1, "HSE06-D3(BJ)": 12.1, "rev-vdW-DF2": 12.0, "RPBE": null, "ωB97M-V on a cluster": 11.8}, "spread_in_decades": 0.3}]}]}, "notes": ["Where two minima follow each other on the path, the saddle between them wasn't located. They can differ in conformation or in bonding.", "HSE06-D3(BJ)'s exact exchange is on VASP's coarser grid (PRECFOCK = Fast). "], "states": {"about": "All of these are r²SCAN+rVV10's, unless a key names another method. An atom's number is its place in the cell, and a bonded neighbour is any atom within about 1.3 times the sum of the covalent radii, which at a saddle can be a mere contact. Energies count from the surface before the step, with any arriving gas far away. An imaginary wavenumber is from DFT's curvature along a direction that the optimiser's model gave, so its size is roughly a lower limit. Stiff vibrations are the harmonic ones above 1300 cm⁻¹, of the atoms around the reacting bonds alone. A slab's gap and edges are those of the whole thin slab at its k-points, surface states and underside included, so they aren't the material's own. Those points omit Γ, so they can overstate even the slab's gap, and serve only to compare states. Where a molecule has no bound empty level, its LUMO is a state of its box. The dipole is the whole cell's, and is positive where its positive end is on top. Bader's charges are left out where their basins were doubtful, and on a slab with covalent bonds between like atoms, where their signs can mislead. Hirshfeld's are on another scale, and are usually several times smaller. ", "in_order": [{"state": "the surface before the step", "is": "a minimum", "energy_eV": 0.0, "lengths_Å": {"Br160–H159": 3.92, "Ge12–H159": 1.53, "Ge12–Br160": 3.95, "Ge11–Br160": 2.32}, "stiff_vibrations_per_cm": [2107], "bonded_neighbours_Å": {"Ge11": "Br160 2.32, Si27 2.40, Si23 2.40, Ge12 2.50", "Ge12": "H159 1.53, Si24 2.39, Si28 2.39, Ge11 2.50", "H159": "Ge12 1.53", "Br160": "Ge11 2.32"}, "hirshfeld_charges_e": {"Ge11": 0.09, "Ge12": 0.06, "H159": -0.04, "Br160": -0.11}, "gap_eV": {"r²SCAN+rVV10": 1.85, "HSE06-D3(BJ)": 2.3}, "band_edges_from_the_vacuum_eV": {"r²SCAN+rVV10": {"highest_filled": -6.35, "lowest_empty": -4.5}, "HSE06-D3(BJ)": {"highest_filled": -6.66, "lowest_empty": -4.36}}, "dipole_e_Å": -1.14}, {"state": "the path's start", "is": "a minimum", "energy_eV": 0.0, "lengths_Å": {"Br160–H159": 3.91, "Ge12–H159": 1.53, "Ge12–Br160": 3.95, "Ge11–Br160": 2.32}}, {"state": "the saddle", "is": "a saddle", "energy_eV": 1.76, "lengths_Å": {"Br160–H159": 1.48, "Ge12–H159": 2.49, "Ge12–Br160": 3.66, "Ge11–Br160": 2.7}, "angles_deg": {"Ge12–H159–Br160": 132, "Ge11–Br160–H159": 74}, "stiff_vibrations_per_cm": [1960], "bonded_neighbours_Å": {"Ge11": "Si23 2.38, Si27 2.38, Ge12 2.53, Br160 2.70", "Ge12": "Si24 2.46, Si28 2.46, Ge11 2.53", "H159": "Br160 1.48", "Br160": "H159 1.48, Ge11 2.70"}, "hirshfeld_charges_e": {"Ge11": 0.08, "Ge12": -0.06, "H159": 0.07, "Br160": 0.11}, "gap_eV": {"r²SCAN+rVV10": 1.68, "HSE06-D3(BJ)": 2.09}, "dipole_e_Å": -0.87}, {"state": "intermediate 1", "is": "a minimum", "energy_eV": 1.73, "lengths_Å": {"Br160–H159": 1.43, "Ge12–H159": 3.3, "Ge12–Br160": 4.07, "Ge11–Br160": 2.79}}, {"state": "the path's end", "is": "a minimum", "energy_eV": 1.62, "lengths_Å": {"Br160–H159": 1.47, "Ge12–H159": 4.32, "Ge12–Br160": 4.1, "Ge11–Br160": 2.69}, "stiff_vibrations_per_cm": [2030], "bonded_neighbours_Å": {"Ge11": "Si23 2.40, Si27 2.40, Ge12 2.54, Br160 2.69", "Ge12": "Si24 2.48, Si28 2.48, Ge11 2.54", "H159": "Br160 1.47", "Br160": "H159 1.47, Ge11 2.69"}, "hirshfeld_charges_e": {"Ge11": 0.08, "Ge12": -0.04, "H159": 0.06, "Br160": 0.11}, "gap_eV": {"r²SCAN+rVV10": 1.66, "HSE06-D3(BJ)": 2.06}, "dipole_e_Å": -0.86}, {"state": "the surface after the step", "is": "a minimum", "bonded_neighbours_Å": {"Ge11": "Si23 2.38, Si27 2.39, Ge12 2.49", "Ge12": "Si24 2.48, Si28 2.48, Ge11 2.49"}, "hirshfeld_charges_e": {"Ge11": 0.13, "Ge12": -0.02}, "gap_eV": {"r²SCAN+rVV10": 1.22, "HSE06-D3(BJ)": 1.65}, "band_edges_from_the_vacuum_eV": {"r²SCAN+rVV10": {"highest_filled": -6.2, "lowest_empty": -4.98}, "HSE06-D3(BJ)": {"highest_filled": -6.48, "lowest_empty": -4.83}}, "dipole_e_Å": -1.08}, {"state": "the leaving gas", "is": "a molecule of HBr", "lengths_Å": {"Br160–H159": 1.42}, "stiff_vibrations_per_cm": [2651], "bonded_neighbours_Å": {"H159": "Br160 1.42", "Br160": "H159 1.42"}, "hirshfeld_charges_e": {"H159": 0.08, "Br160": -0.08}, "homo_lumo_gap_eV": {"r²SCAN+rVV10": 6.77, "HSE06-D3(BJ)": 7.3}}]}, "structures": {"about": "Positions in Å of the reacting groups and the atoms that hold them, with the vacuum along +z. The slab is periodic in its plane, so two bonded atoms may be printed a cell apart. The minima and saddles are r²SCAN+rVV10's.", "the path's start": "Ge11 8.41 7.69 15.01; Ge12 10.90 7.69 15.04; Si23 7.78 5.73 13.76; Si24 11.44 5.75 13.76; Si27 7.78 9.64 13.76; Si28 11.44 9.63 13.76; H159 11.43 7.69 16.48; Br160 7.58 7.69 17.17", "the saddle": "Ge11 8.61 7.69 14.76; Ge12 11.06 7.69 15.39; Si23 7.76 5.71 13.73; Si24 11.44 5.84 13.81; Si27 7.76 9.67 13.73; Si28 11.44 9.54 13.81; H159 9.47 7.69 17.31; Br160 7.99 7.69 17.38", "the path's end": "Ge11 8.68 7.69 14.81; Ge12 11.14 7.69 15.45; Si23 7.78 5.73 13.74; Si24 11.43 5.86 13.81; Si27 7.79 9.62 13.70; Si28 11.44 9.51 13.80; H159 7.52 9.34 17.13; Br160 7.43 7.87 17.19"}, "run_times": ["relaxations with the learned potential PET-MAD and D3(BJ) (160 atoms): 41 s on 8 vCPUs (AMD EPYC).", "search for the step's paths with the learned potential PET-MAD and D3(BJ) (160 atoms): 3,360 s on 16 vCPUs (AMD EPYC).", "single points of a molecule or a capped cluster in HSE06-D3(BJ), ωB97M-V, r²SCAN+rVV10, in a triple-zeta basis, in PySCF, 4 runs (21 to 23 atoms): 223 to 262 s each on 16 vCPUs (AMD EPYC, Intel Xeon).", "single points of a molecule or a capped cluster in HSE06-D3(BJ), ωB97M-V, r²SCAN+rVV10, in a triple-zeta basis, in PySCF (2 atoms): 14 s on 8 vCPUs (AMD EPYC)."]}